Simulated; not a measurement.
{"step": "Ru(cymene)(chd)* → Ru(cyclo[CH2CHCHCHCHCH])(cymene)* + H*", "covered_by": "cymene*, 1 in the cell, or 0.6 a nm²", "abbreviations": {"cymene": "p-cymene, C10H14", "chd": "1,3-cyclohexadiene, C6H8"}, "face": "Ru(0001)", "about": "Part of a network of reactions for the thermal atomic layer deposition of Ru on itself. The slab was cut from the crystal at rev-vdW-DF2's lattice (a = 2.711, c = 4.276 Å), and is 6.4 Å thick, with its lowest 50% of atoms held. In rev-vdW-DF2's tests of this slab with Cl, CO and an adatom, a finer k-mesh than the energies' moved an energy of adsorption by up to 0.01 eV (0.5%), a wider cell (where the site was the same) by 0.01 eV (0.6%), and more held layers by 0.07 eV (3.3%), where the percentages are of those energies' mean size.", "method": "Plane-wave PAW DFT in our DFT code. rev-vdW-DF2 made the structures and vibrations, from starts that learned potentials proposed, and r²SCAN+rVV10, optB88-vdW and RPBE are single points on those structures. optB88-vdW is close kin to rev-vdW-DF2, so their agreement shows little. RPBE has no dispersion, so it binds large fragments too weakly, to the slab and to each other. A star marks what is adsorbed. Energies are electronic, with no zero-point energy unless they say so. PET-MAD ran with D3 dispersion. The slab is Ru100, with its lowest 50 atoms held, in a cell of 1.59 nm² by 27.5 Å, with a dipole correction. Its k-mesh is 2×2 shifted for structures and 3×3 shifted for energies, which are extrapolated from a Gaussian smearing of 0.2 eV. Each energy had a search for lower electronic states. rev-vdW-DF2's also tested for a magnet, and the other methods have spin only where it found one. In a bond or a structure the slab's atoms are marked (s) and the layer's (l), and z is from the slab's highest atom under the layer alone. Atoms count as bonded within 1.22 times the sum of their covalent radii plus 0.1 Å, and hollows of different stacking aren't told apart. Wavenumbers are with the slab held still, so by the reduced mass the stretch of a bond to one of its atoms is too low, by up to about half where that atom is much the lighter. The layer is held still too, so the stretch of a heavy atom's bond to one of its light atoms can be several times too low. The layer's copies are spectators, and whatever the equation names is added to them. Every structure has that same count, which stay whole on the slab but are arranged anew, and its energy is taken against the layer alone, as its own search arranged it, which needn't be the lowest way. What is added can squeeze the spectators into the rest of a small cell, which can cost more than on a wide face at this coverage. Only a metal atom that is added, bare or in a complex, may bond to spectators, and not if one of its ligands is their like. Any other bond to one counts as another species, and so as another step. Whether such a layer would form, or last at a process's temperature, isn't tested here. Each reactant and product is at its lowest found, in a cell of its own with the whole layer. But Ru(cymene)(chd)* was sought by landing the free molecule, so a lower form may lie behind a barrier. A path may pass through such a form, and the values still count from the given one.", "the_layer_alone_in_rev-vdW-DF2": {"copies_by_their_bonds": {"C to 1 Ru (×5); H to 1 Ru": 1}}, "search": "The learned potential PET-MAD began 18 scans and 40 guesses with the bonds half made, tried tops in 64 further arrangements of the spectators, and refined the lowest. DFT tried 2 of its lowest paths, and a lower one may exist. Moves between sites, of the spectators too, are taken to be faster than the step.", "known_errors": ["Against 15 barriers of small molecules on Ru, Rh, Ir and NiAl, derived from measurements (three are those of functionals that match molecular beams, one of them RPBE), the mean absolute error was 0.41 eV (46% of the mean size) in rev-vdW-DF2, 0.50 (55%) in r²SCAN+rVV10, 0.35 (39%) in optB88-vdW and 0.16 (18%) in RPBE. On average rev-vdW-DF2 put the 7 from the gas 0.56 eV (77%) too low, the 5 splittings on the surface 0.29 eV (31%) too low and the 3 recombinations 0.28 eV (22%) too high. In rev-vdW-DF2, 29 differences between them of over 0.2 eV (0.87 on average) were 58% off, and 86% had the right sign. So rev-vdW-DF2 missed our pass mark (0.2 eV and 25%, with differences under 50% off and 85% right in sign). RPBE met it. Trends between faces are barely tested. No measured case had a halogen, a precursor or a large ligand, or was on Mo or a silicide.", "In all 26 whole reactions that were checked against tabulated enthalpies (of metal halides, carbonyls and RuO₄), all four methods put the way from the gaseous precursor to the film too far uphill, by a mean 1.6 to 1.9 eV a molecule (47% to 57% of the mean size). Their spread doesn't show this error, and how it's shared among the steps is unknown.", "That check is of clean faces. Among spectators only two values were checked, water's binding among O on Ru and CO's barrier to burning among O on Rh (with 0.44 of a layer, against the measured 0.5), and the mean absolute error was 0.18 eV (20% of the mean size) in rev-vdW-DF2, 0.33 (37%) in r²SCAN+rVV10, 0.18 (21%) in optB88-vdW and 0.27 (30%) in RPBE. These are too few for a pass.", "A lower arrangement may exist. A fragment that is no step's reactant has seldom had such a start.", "Of 161 random states and tops on covered faces, a search twice as long from another seed found one lower by over 0.1 eV for 29 (18%), by 1.12 eV at most, and only a higher one for 25. It found one for 1 of the 2 that had none.", "In 14 random cases with no spin in the narrower cells, VASP's r²SCAN+rVV10 gave the saddles' heights over their two ends within 0.008 eV of this program's on average (1.0% of their mean size), and 0.04 eV at worst."], "outcome": "The top is a saddle that was converged on DFT's forces, with a negative curvature along its mode. DFT relaxations from its two sides gave the structures before and after it. Those could stop at 0.05 eV/Å, so either may be a shelf and no true minimum.", "top_above_the_reactants_eV": {"covered": {"rev-vdW-DF2": 0.84, "r²SCAN+rVV10": 1.02, "optB88-vdW": 0.67, "RPBE": -0.04, "range": "1.06 eV, 165% of their mean size (0.35 eV without RPBE)"}, "clean": {"rev-vdW-DF2": 0.79, "r²SCAN+rVV10": 0.9, "optB88-vdW": 0.75, "RPBE": 0.16}}, "top_above_the_free_molecule_eV": {"covered": {"rev-vdW-DF2": -0.65, "r²SCAN+rVV10": -0.92, "optB88-vdW": -0.85, "RPBE": 1.54, "range": "2.46 eV, 248% of their mean size (0.27 eV without RPBE)", "signs": "differ, but only by RPBE's"}, "clean": {"rev-vdW-DF2": -1.05, "r²SCAN+rVV10": -1.44, "optB88-vdW": -1.01, "RPBE": 1.2}}, "rise_of_the_top_from_the_clean_face_eV": {"rev-vdW-DF2": 0.39, "r²SCAN+rVV10": 0.52, "optB88-vdW": 0.16, "RPBE": 0.34, "range": "0.36 eV, 102% of their mean size (0.36 eV without RPBE)", "signs": "agree"}, "rates": {"about": "By transition-state theory, at kT/h over the highest in free energy of the top and the two sides, with no tunnelling, diffusion or count of equivalent paths. Where two fragments meet, a constant is per site, and is to be multiplied by both coverages. The adsorbate's atoms vibrate harmonically on a rigid slab, with imaginary modes and those under 50 cm⁻¹ raised to that, which understates the entropy of what is loosely bound. They leave out the layer's own vibrations and the entropy of its arrangements. The products apart have no energy here, so no rise to them is counted.", "°C": [200, 300, 400], "forward": {"rev-vdW-DF2_zero_point_change_to_the_top_eV": -0.1, "rev-vdW-DF2_prefactor_over_the_top_at_300_°C_per_s": "1.2e+13", "log10_rate_constant_per_s": {"rev-vdW-DF2": [5.1, 6.5, 7.5], "r²SCAN+rVV10": [3.2, 5.0, 6.2], "optB88-vdW": [7.0, 8.1, 8.8], "RPBE": [13.0, 13.1, 13.1], "range": [9.8, 8.1, 6.9], "range_without_RPBE": [3.8, 3.1, 2.6]}}, "from_the_gas": {"about": "Of an ideal gas that is trapped at every collision, and then either leaves or takes this step, on 15 sites a nm². It assumes a free way to where the path begins, which may be a ready hole in the layer, so the real chance may be orders of magnitude lower.", "collisions_per_site_and_s_at_10_Pa": [4500.0, 4100.0, 3800.0], "log10_chance_per_collision_if_the_way_in_is_free": {"rev-vdW-DF2": [0.0, 0.0, -0.1], "r²SCAN+rVV10": [0.0, 0.0, 0.0], "optB88-vdW": [0.0, 0.0, 0.0], "RPBE": [-21.9, -18.9, -16.8], "range": [21.9, 18.9, 16.8], "range_without_RPBE": [0.0, 0.0, 0.1]}}}, "in_rev-vdW-DF2": {"apart": {"Ru(cymene)(chd)*": "C to 1 Ru (×3); H to 1 Ru", "H*": "H to 3 Ru"}, "along_the_path": {"before": {"eV_against_the_top_on_the_structures_mesh": -0.49, "parting_C35–H36_Å": 1.13, "bonded": "no bond to the slab"}, "top": {"eV_against_the_top_on_the_structures_mesh": 0.0, "parting_C35–H36_Å": 1.57, "bonded": "C to 1 Ru; H to 1 Ru"}, "after": {"eV_against_the_top_on_the_structures_mesh": -0.44, "parting_C35–H36_Å": 2.43, "bonded": "H to 1 Ru; C to 1 Ru; H to 3 Ru"}}, "at_the_top": {"bonds_to_the_slab_Å": {"C35–Ru(s)": [2.31], "H36–Ru(s)": [1.71]}, "own_bonds_Å": {"Ru1–C6": 2.23, "C2–C6": 1.5, "Ru1–C7": 2.24, "C6–C7": 1.42, "Ru1–C9": 2.22, "C7–C9": 1.42, "Ru1–C11": 2.24, "C9–C11": 1.43, "C11–C12": 1.51, "C12–C14": 1.53, "C12–C18": 1.54, "Ru1–C22": 2.24, "C11–C22": 1.42, "Ru1–C24": 2.25, "C6–C24": 1.43, "C22–C24": 1.41, "Ru1–C26": 2.12, "Ru1–C28": 2.13, "C26–C28": 1.43, "Ru1–C30": 2.18, "C28–C30": 1.44, "C30–C32": 1.52, "C32–C35": 1.51, "Ru1–C38": 2.18, "C26–C38": 1.44, "C35–C38": 1.52}, "bader_charge_e": -0.15, "bader_charges_e": {"Ru1": 0.63, "C2": 0.04, "C6": -0.07, "C7": -0.08, "C9": -0.08, "C11": -0.07, "C12": 0.08, "C14": 0.03, "C18": 0.02, "C22": -0.1, "C24": -0.1, "C26": -0.12, "C28": -0.11, "C30": -0.11, "C32": 0.04, "C35": -0.13, "C38": -0.12}, "work_function_eV": {"the_layer_alone": 4.25, "with_it": 3.62}, "wavenumbers_cm-1": "856i 25 32 39 40 58 64 88 105 115 147 150 167 174 208 223 235 256 262 293 321 340 353 379 383 396 415 431 434 464 505 535 546 551 576 618 636 656 670 782 792 796 811 821 835 851 864 877 881 895 903 908 912 943 961 966 979 986 1006 1016 1038 1048 1072 1081 1098 1109 1121 1127 1174 1193 1195 1205 1233 1253 1284 1286 1310 1320 1341 1343 1356 1363 1365 1381 1390 1405 1422 1427 1432 1433 1443 1449 1455 1466 1515 1626 2459 2839 2864 2871 2918 2922 2931 2933 2979 2980 2989 2993 2994 2997 3010 3018 3019 3053 3069 3071 3089", "to_the_nearest_spectators_Å": ["H37–H(l) 2.22"], "structure_Å": "Ru1 0.00 0.00 4.29; C2 0.76 -3.23 4.95; H3 1.40 -3.32 4.06; H4 1.40 -3.02 5.82; H5 0.28 -4.21 5.11; C6 -0.28 -2.16 4.75; C7 -0.78 -1.41 5.85; H8 -0.38 -1.57 6.85; C9 -1.73 -0.36 5.64; H10 -2.04 0.25 6.49; C11 -2.24 -0.09 4.34; C12 -3.28 0.98 4.03; H13 -3.03 1.36 3.02; C14 -3.28 2.16 5.00; H15 -3.97 2.93 4.64; H16 -2.27 2.60 5.08; H17 -3.61 1.86 6.00; C18 -4.67 0.32 3.93; H19 -4.96 -0.12 4.90; H20 -4.67 -0.47 3.17; H21 -5.42 1.07 3.63; C22 -1.77 -0.90 3.27; H23 -2.13 -0.70 2.25; C24 -0.81 -1.92 3.45; H25 -0.44 -2.48 2.58; C26 0.75 1.95 4.67; H27 0.24 2.63 5.37; C28 1.70 0.99 5.13; H29 1.94 0.88 6.19; C30 2.17 0.10 4.10; H31 2.74 -0.78 4.43; C32 2.59 0.66 2.76; H33 3.64 1.02 2.76; H34 2.57 -0.21 2.03; C35 1.64 1.76 2.32; H36 0.72 1.06 1.25; H37 2.15 2.74 2.25; C38 0.46 1.87 3.26; H39 -0.39 2.46 2.89; Ru(s) 1.53 1.94 0.02; H(l) 2.85 4.84 2.48"}}, "notes": ["Where a top lies below the reactants or the products, the barrier is only the rise to the higher of those.", "In RPBE the reactant lies above the free molecule at this structure, so barriers and rates from that state mean little there."], "doubts": ["The barrier to getting through the layer from the gas has no estimate here, and may be what limits this step."], "run_times": ["a search for a fragment's layers with the learned potential PET-MAD (244 atoms): 3,726 s on 16 vCPUs (AMD EPYC).", "anneals by molecular dynamics, and relaxations with a learned potential, and not DFT (124 atoms): 136 s on one shared H100.", "relaxations with a learned potential, and not DFT (124 atoms): 2 s on one shared H100.", "rev-vdW-DF2 relaxation of a slab in our DFT code, 5 runs (124 atoms): 252 to 509 s each on 16 vCPUs (AMD EPYC).", "a run of our DFT code that needed more memory (124 atoms): 637 s on 16 vCPUs (AMD EPYC).", "rev-vdW-DF2 single point on a slab in our DFT code, with a search for lower electronic states (124 atoms): 344 s on 32 vCPUs (AMD EPYC).", "a search for a fragment's poses with the learned potential PET-MAD (139 atoms): 688 s on 16 vCPUs (AMD EPYC).", "a search for a step's saddles with the learned potential PET-MAD, 2 runs (139 to 163 atoms): 2,861 to 3,235 s each on 16 vCPUs (AMD EPYC, Intel Xeon).", "a search for a fragment's poses among spectators with the learned potential PET-MAD (163 atoms): 530 s on 16 vCPUs (AMD EPYC).", "rev-vdW-DF2 search for a saddle and its ends in our DFT code, with the learned potential PET-MAD choosing the steps (163 atoms): 4,138 s on 16 vCPUs (Intel Xeon).", "rev-vdW-DF2 single point on a slab in our DFT code, with a search for lower electronic states, 3 runs (124 to 163 atoms): 166 to 1,804 s each on 16 vCPUs (AMD EPYC, Intel Xeon).", "r²SCAN+rVV10 single point on a slab in our DFT code, with a search for lower electronic states, 2 runs (124 to 163 atoms): 1,066 to 1,903 s each on 16 vCPUs (Intel Xeon).", "optB88-vdW single point on a slab in our DFT code, with a search for lower electronic states, 2 runs (124 to 163 atoms): 214 to 309 s each on 16 vCPUs (AMD EPYC, Intel Xeon).", "RPBE single point on a slab in our DFT code, with a search for lower electronic states, 2 runs (124 to 163 atoms): 121 to 205 s each on 16 vCPUs (Intel Xeon).", "rev-vdW-DF2 force constants of an adsorbate by finite differences in our DFT code, 7 runs (163 atoms): 1,366 to 3,679 s each on 16 vCPUs (AMD EPYC, Intel Xeon)."]}